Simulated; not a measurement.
{"formula": "Sr2Pd6GeSb", "space_group": "C2/m", "property": "Bader charges", "method": {"name": "r²SCAN, with Bader's analysis of the density", "program": "our DFT code", "known_error": "In our tests on over 100 crystals, our DFT code's and VASP's mean charges of an element differed by 0.01 e in the median, and by about 0.3 e at most, in perchlorates, where our DFT code's match a calculation with all the electrons."}, "notes": ["Sites are numbered by element in the order of the structure's list, and are given only where an element's atoms differ by 0.05 e or more.", "A Bader charge is not an oxidation state: in a salt it's usually smaller, and in an alloy it also counts how the atoms share the space.", "Our own script averages the atoms' charges, and gives any maximum of the density on a bond between two like atoms of a non-metal or metalloid to those atoms.", "Electrons between the atoms, as in an electride, count as an atom's unless the density has a maximum there.", "The values leave out spin–orbit coupling."], "structure": {"cell": {"a": 12.18, "b": 5.621, "c": 8.485, "beta": 131.35}, "sites": [["Sr", "4i", 0.2507, 0, 0.7167], ["Pd", "4i", 0.2462, 0, 0.1085], ["Pd", "8j", 0.0145, 0.2468, 0.7736], ["Ge", "2a", 0, 0, 0], ["Sb", "2d", 0, 0.5, 0.5]], "relaxed_in": "r²SCAN", "starting_structure": "a calculated one from the Alexandria database"}, "values": {"mean_charges_e": {"Sr": 1.46, "Pd": -0.52, "Ge": 0.2, "Sb": 0.02}, "charges_of_unlike_sites_e": {"Pd1": -0.45, "Pd2": -0.56}, "mean_basin_volumes_Å3": {"Sr": 19.8, "Pd": 22.6, "Ge": 17.2, "Sb": 25.4}}, "ground_state": {"method": "r²SCAN", "program": "our DFT code", "energy_above_hull_meV_per_atom": 58, "magnetic_order": "none"}, "run_times": {"this_property": ["Our DFT code, r²SCAN single point with Bader charges (10 atoms, 486 k-points): 18 s on 16 vCPUs (AMD EPYC)."]}}